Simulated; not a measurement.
{"formula": "RbBiBr4", "space_group": "C2/c", "property": "Bader charges", "method": {"name": "r²SCAN+rVV10, with Bader's analysis of the density", "program": "our DFT code", "known_error": "In our tests on over 100 crystals, our DFT code's and VASP's mean charges of an element differed by 0.01 e in the median, and by about 0.3 e at most, in perchlorates, where our DFT code's match a calculation with all the electrons."}, "notes": ["A Bader charge is not an oxidation state: in a salt it's usually smaller, and in an alloy it also counts how the atoms share the space.", "Our own script averages the atoms' charges, and gives any maximum of the density on a bond between two like atoms of a non-metal or metalloid to those atoms.", "The values leave out spin–orbit coupling.", "The remaining notes are on the crystal's structure and ground state.", "Without spin–orbit coupling, the gap in r²SCAN+rVV10 of a compound of Pb, Bi or Po can be far wider than the real one, as it is in PbTe and Bi₂Te₃.", "With spin–orbit coupling a gap in r²SCAN+rVV10 is usually too narrow, so it needn't be nearer the real one than the gap without."], "caution": "The crystal's structure or ground state is in some doubt; see the notes after the results.", "structure": {"cell": {"a": 7.78, "b": 19.405, "c": 6.576, "beta": 107.85}, "sites": [["Rb", "4e", 0, 0.1859, 0.25], ["Bi", "4e", 0, 0.4295, 0.25], ["Br", "8f", 0.2231, 0.4518, 0.6809], ["Br", "8f", 0.2377, 0.33, 0.1946]], "relaxed_in": "r²SCAN+rVV10", "starting_structure": "a calculated one from the Alexandria database"}, "values": {"mean_charges_e": {"Rb": 0.86, "Bi": 1.52, "Br": -0.6}, "mean_basin_volumes_Å3": {"Rb": 30.1, "Bi": 22.2, "Br": 41.6}}, "ground_state": {"method": "r²SCAN+rVV10", "program": "our DFT code", "energy_above_hull_meV_per_atom": 40, "magnetic_order": "none"}, "notes_on_the_results": {"notes": ["The basins leave out 7% of the cell, where the density is under 0.001 electrons per bohr³.", "The remaining notes are on the crystal's structure and ground state.", "The crystal's relaxation moved far from the starting structure."]}, "run_times": {"this_property": ["Our DFT code, r²SCAN+rVV10 single point with Bader charges (12 atoms, 80 k-points): 9 s on 16 vCPUs (AMD EPYC)."]}}